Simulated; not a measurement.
{"formula": "MgCdSe2", "space_group": "R3m", "property": "point defect", "of": {"defect": "Cd vacancy"}, "method": {"name": "HSE06 supercell at one k-point, with the atoms held where r²SCAN+rVV10 left them after a search in PBEsol, and corrected for its size", "program": "VASP 6.6.1, with our DFT code for the band gap and the permittivities, and pydefect 0.10.1 for the correction", "known_error": "This sort of defect wasn't checked systematically, but donors' levels deeper than 0.1 eV were 0.3 eV from measured ones on average, and anion vacancies' 0.5 eV; it binds localised holes less deeply than our study in r²SCAN, by up to 2 eV in the widest gaps."}, "notes": ["Charges from +4 to −2 were calculated, in a supercell of 48 atoms whose images lie 11.3 Å apart. There, at one mean-value k-point, away from Γ, VASP relaxed 36 defect structures with PBEsol, and then, with r²SCAN+rVV10, the best at each charge that the defect held. A relaxation stops, often at its first step in the second functional, once it is predicted to gain under 4 meV more in the first or 8 meV in the second, and that gain is counted. One that runs out of steps may have up to 50 meV left. The size correction (after Kumagai and Oba) uses a static permittivity of 7.9 to 8.1 by axis.", "At a charge of 0 or above, the vacancy's holes can bond the anions around it in many ways. So further starting structures brought those anions together, or moved one towards the empty site. The most promising new structures, if any, were also relaxed in r²SCAN+rVV10, and count where it finds them clearly lower. A still lower one isn't ruled out.", "The remaining notes are on the crystal's structure and ground state.", "The gap in r²SCAN+rVV10 is typically 20 to 30% too narrow, by our tests."], "caution": "Some of these results are doubtful; see the notes after them.", "structure": {"cell": {"a": 4.256, "c": 20.802}, "sites": [["Mg", "3a", 0, 0, 0], ["Cd", "3a", 0, 0, 0.4979], ["Se", "3a", 0, 0, 0.3709], ["Se", "3a", 0, 0, 0.8768]], "relaxed_in": "r²SCAN+rVV10", "starting_structure": "a calculated one from the Alexandria database"}, "values": {"host_band_gap_eV": 2.31, "stable_charges": [2, 0, -1, -2], "further_charges_may_be_stable": true, "transition_levels": [{"charges": "+2/0", "above_valence_band_eV": 0.65, "below_conduction_band_eV": 1.66}, {"charges": "0/-1", "above_valence_band_eV": 0.98, "below_conduction_band_eV": 1.32}, {"charges": "-1/-2", "above_valence_band_eV": 1.01, "below_conduction_band_eV": 1.3}]}, "ground_state": {"method": "r²SCAN+rVV10", "program": "our DFT code", "energy_above_hull_meV_per_atom": 15, "magnetic_order": "none"}, "notes_on_the_results": {"notes": ["VASP then ran HSE06 on five of the defect's structures and on the perfect cell, with the atoms held. Those are the states that were stable in r²SCAN or might become so, and the hybrid hasn't tested any other charge. The valence-band top is the perfect cell's highest level, moved by r²SCAN's step from its k-point to the true top, and the gap of 2.3 eV is HSE06's by our DFT code.", "As the Fermi level rises through the gap, the defect's charge goes from +2 to 0, then −1, then −2. (+2/0) lies 0.65 eV above the valence-band top and 1.66 eV below the conduction-band bottom. It takes more than one electron at once, and there the charge +1 lies at most 0.65 eV higher (which is what a free hole adds to the charge of 0), so the size of any negative U isn't known. (0/−1) lies 0.98 eV above the valence-band top and 1.32 eV below the conduction-band bottom. (−1/−2) lies 1.01 eV above the valence-band top and 1.30 eV below the conduction-band bottom.", "Counting from the valence-band top, the study from r²SCAN+rVV10's energies, in the same gap, has (+2/−1) unsettled at 0.44 eV; (−1/−2) at 1.50 eV. That study's energy at a charge of −1 isn't plain r²SCAN's, whose self-interaction tends to spread a carrier. The trapped hole's energy is taken from its orbital, as calculated in the same structure without that carrier.", "At a charge of −2, its 4 nearest Se (at first 2.64 Å away) move about 0.25 Å inwards. At a charge of −1, with one unpaired electron and 68% of the atoms' spin on one Se, its 4 nearest Se (at first 2.64 Å away) move by up to 0.2 Å outwards and 0.3 Å inwards. At a charge of 0, one Se atom nearby moves 1.0 Å towards the site, and then has 1 Se at 2.43 Å, 1 Mg at 2.63 Å and 1 Cd at 2.71 Å, while one other Se atom moves 0.8 Å towards the site. At a charge of +2, one Se atom nearby moves 3.3 Å, into the empty site, and then has 3 Se at 2.54 to 2.66 Å.", "With self-interaction taken out, the study in r²SCAN traps a hole 1.50 eV from the valence-band top, at a charge of −1. Methods can differ by half an eV or more on such a carrier, even on one structure.", "At a charge of +2 it has in effect become Se on Cd's site beside a vacancy of Se. No barrier to that change was calculated, so a plain vacancy may persist, with other levels. Only the nearest neighbours are listed, so longer bonds may be left out.", "The charge −1 is stable by only 0.02 eV, which is within this method's error, so it may not be stable at all.", "Another form of this crystal is 1 meV per atom lower, so this one may be unstable to a distortion that this supercell can't hold."]}, "run_times": {"this_property": ["Our DFT code, r²SCAN single point, 2 runs (4 atoms): 6 s (108 k-points) and 9 s (392 k-points) on 4 vCPUs (AMD EPYC).", "Our DFT code, r²SCAN single point with band energies, 3 runs (4 atoms): from 6 s (108 k-points, bands at 3 k-points) to 9 s (108 k-points, bands at 68 k-points) on 4 vCPUs, summing to 21 s.", "Our DFT code, HSE06 single point (4 atoms, 108 k-points): 11 s on 16 vCPUs (Intel Xeon).", "Our DFT code, r²SCAN DFPT Γ-point phonons, permittivity and Born charges with their ground state (4 atoms, 196 k-points, further k-points of its own for the field's response): 69 s on 4 vCPUs (Intel Xeon).", "pydefect, finite-size charge corrections, 48 runs: 1 to 4 s each on 4 vCPUs, summing to 1.8 min.", "Its runs, timed or not, include those on the perfect crystal, and the semilocal search for the defect's structures."]}}